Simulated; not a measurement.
{"formula": "SrRhPF", "space_group": "P4/nmm", "property": "relaxed structure and formation energy", "method": {"name": "r²SCAN", "program": "dft", "known_error": "On compounds other than oxides and halides in our tests, it missed measured formation enthalpies by 0.06 eV per atom and volumes by 1.6% on average. Its competing phases and elements may have used any of our builds. Put on one zero, their energies agreed within 0.13 meV per atom in nine of ten, but about one magnetic run in fifty ended in another state."}, "notes": ["A learned potential took the relaxation's first steps, and DFT finished it. No distortion of lower symmetry was looked for, except any that an order of spins or orbitals brings, so the crystal may be unstable against one.", "The hull is built from a list of measured and predicted phases of these elements, in the same method. Most of those were relaxed by a learned potential and then loosely by DFT, which in a few left the potential's cell as it was.", "In our tests the cohesive energies of 22 transition metals missed by 0.4 eV per atom on average, and a compound carries its elements' errors in proportion.", "The states at the Fermi level are averaged over about 0.1 eV.", "The formation energy is relative to fcc Sr (ferromagnetic in r²SCAN, unlike the real metal; the moments lower that metal by about 8 meV per Sr atom), fcc Rh, black P (measured enthalpies usually start from red P or else from white P, which lies higher) and F₂ molecules.", "Our list of phases has no other structure of this formula, so none was compared."], "caution": "Some of these results are doubtful; see the notes after them.", "values": {"formation_energy_eV_per_atom": -2.274, "energy_above_hull_meV_per_atom": 7, "cohesive_energy_eV_per_atom": 5.15, "band_gap_eV": 0.0, "states_at_fermi_level_per_eV_per_atom": 0.31, "unenhanced_sommerfeld_coefficient_mJ_per_K2_per_mol_of_atoms": 0.72, "density_g_per_cm3": 5.7, "volume_Å3_per_atom": 17.52, "magnetic_order": "ferromagnetic", "kind_of_order_is_decided_in_this_method": false, "net_moment_μB_per_formula_unit": 0.36, "dimensions_of_bonding": 3, "is_polar": false, "nearest_neighbours_Å": {"Rh–P": 2.35, "Sr–F": 2.47}, "neighbours": {"Sr": "4 F at 2.47 Å and 4 P at 3.31 Å [SrF₄P₄ square antiprism]", "Rh": "4 P at 2.35 Å and 4 Rh at 2.85 Å [RhP₄ tetrahedron, angles 105 to 118°]", "P": "4 Rh at 2.35 Å and 4 Sr at 3.31 Å", "F": "4 Sr at 2.47 Å"}, "shortest_distances_of_other_pairs_Å": {"Sr–Rh": 3.52}, "lowest_mixture_of_other_formulas": [{"formula": "SrRh2P2", "space_group": "P3_221", "share_of_atoms": 0.625, "formation_energy_eV_per_atom": -1.105, "structure_is_by_analogy": true}, {"formula": "SrF2", "space_group": "Fm-3m", "share_of_atoms": 0.375, "formation_energy_eV_per_atom": -4.24, "structure_is_from": "the Materials Project"}], "energy_above_that_mixture_meV_per_atom": 7}, "structure": {"origin_choice": 2, "cell": {"a": 4.033, "c": 8.614}, "sites": [["Sr", "2c", 0.25, 0.25, 0.3354], ["Rh", "2a", 0.75, 0.25, 0], ["P", "2c", 0.25, 0.25, 0.8598], ["F", "2b", 0.75, 0.25, 0.5]], "relaxed_in": "r²SCAN", "before_relaxation": {"source": "a calculated one from the Alexandria database", "space_group": "P4/nmm", "origin_choice": 2, "cell": {"a": 4.075, "c": 8.646}, "sites": [["Sr", "2c", 0.25, 0.25, 0.3339], ["Rh", "2a", 0.75, 0.25, 0], ["P", "2c", 0.25, 0.25, 0.8587], ["F", "2b", 0.75, 0.25, 0.5]]}}, "notes_on_the_results": {"notes": ["Through its 4 P and 4 F, Sr shares faces with 4 Sr, edges with 4 Sr and 4 Rh, and corners with 4 Sr and 8 Rh. Through its 4 P, Rh shares edges with 4 Sr and 4 Rh, and corners with 8 Sr and 4 Rh (Rh–P–Rh 118°).", "The magnetic order is undecided, since the lowest states are too close to rank with confidence. DFT often gives a metal weak moments that the real one lacks, so this one's may not be real."]}, "run_times": {"relaxation_and_ground_state": ["The learned potential PET-MAD, first guess at the structure, which DFT may not use (8 atoms): 13 s on 4 vCPUs (AMD EPYC).", "r²SCAN single point, 9 runs: from 8 s (8 atoms, 64 k-points, spin-polarised) to 27 s (16 atoms, 128 k-points, spin-polarised, light settings) on 4 vCPUs, summing to 2.4 min.", "r²SCAN single point, 7 runs (spin-polarised): from 8 s (16 atoms, 108 k-points, light settings) to 20 s (32 atoms, 64 k-points, light settings) on 16 vCPUs (AMD EPYC), summing to 89 s.", "r²SCAN relaxation (8 atoms, 294 k-points, spin-polarised, 6 steps): 12 s on 16 vCPUs (AMD EPYC).", "r²SCAN single point with band energies (8 atoms, 576 k-points, bands at 160 k-points, spin-polarised): 14 s on 16 vCPUs (AMD EPYC).", "Together these used 41 vCPU-minutes."]}}